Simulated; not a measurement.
{"formula": "Ba3FeTc2O9", "space_group": "P-3m1", "property": "relaxed structure and formation energy", "method": {"name": "r²SCAN+U (U = 2.5 eV on Fe)", "program": "dft", "known_error": "On oxides and halides with a U in our tests, it missed measured formation enthalpies by 0.03 eV per atom and volumes by 1% on average. Its competing phases and elements may have used any of our builds. Put on one zero, their energies agreed within 0.13 meV per atom in nine of ten, but about one magnetic run in fifty ended in another state."}, "notes": ["A learned potential took the relaxation's first steps, and DFT finished it. No distortion of lower symmetry was looked for, except any that an order of spins or orbitals brings, so the crystal may be unstable against one.", "The hull is built from a list of measured and predicted phases of these elements, in the same method. Most of those were relaxed by a learned potential and then loosely by DFT, which in a few left the potential's cell as it was.", "The energies of the metals with a U, and of O₂, F₂ and Cl₂, each have a shift that is fitted to measured formation enthalpies.", "The density takes Tc's mass number as 98.", "The states at the Fermi level are averaged over about 0.1 eV.", "A label such as Ba1 counts that element's sites, in the structure's order.", "The formation energy is relative to bcc Ba, Fe's fitted energy, hcp Tc and O₂'s fitted energy.", "Our list of phases has no other structure of this formula, so none was compared.", "Technetium has no stable isotope, so this crystal is radioactive.", "r²SCAN+U can choose the wrong magnetic order, or give one to a crystal that really has none."], "caution": "Some of these results are doubtful; see the notes after them.", "structure": {"cell": {"a": 5.686, "c": 6.967}, "sites": [["Ba", "1a", 0, 0, 0], ["Ba", "2d", "1/3", "2/3", 0.3362], ["Fe", "1b", 0, 0, 0.5], ["Tc", "2d", "1/3", "2/3", 0.8309], ["O", "3e", 0.5, 0, 0], ["O", "6i", 0.1696, 0.8304, 0.6705]], "relaxed_in": "r²SCAN+U (U = 2.5 eV on Fe)", "before_relaxation": {"source": "a calculated one from the Alexandria database", "space_group": "P-3m1", "cell": {"a": 5.738, "c": 7.025}, "sites": [["Ba", "1a", 0, 0, 0], ["Ba", "2d", "1/3", "2/3", 0.3424], ["Fe", "1b", 0, 0, 0.5], ["Tc", "2d", "1/3", "2/3", 0.8392], ["O", "3e", 0.5, 0, 0], ["O", "6i", 0.1697, 0.8303, 0.6718]]}}, "values": {"formation_energy_eV_per_atom": -2.457, "energy_above_hull_meV_per_atom": 0, "band_gap_eV": 0.0, "states_at_fermi_level_per_eV_per_atom": 0.35, "unenhanced_sommerfeld_coefficient_mJ_per_K2_per_mol_of_atoms": 0.82, "density_g_per_cm3": 6.88, "volume_Å3_per_atom": 13.0, "magnetic_order": "antiferromagnetic", "kind_of_order_is_decided_in_this_method": true, "net_moment_μB_per_formula_unit": 0.0, "dimensions_of_bonding": 3, "is_polar": false, "nearest_neighbours_Å": {"Tc–O": 1.96, "Fe–O": 2.05, "Ba–O": 2.83}, "neighbours": {"Ba1": "12 O at 2.84 Å [BaO₁₂ cuboctahedron]", "Ba2": "12 O (3 at 2.83, 6 at 2.84 and 3 at 2.86 Å) [BaO₁₂ cuboctahedron]", "Fe": "6 O at 2.05 Å [FeO₆ octahedron]", "Tc": "6 O (3 at 1.96 and 3 at 2.02 Å) [TcO₆ octahedron]", "O1": "2 Tc at 2.02 Å (180° apart) and 4 Ba (2 at 2.84 and 2 at 2.86 Å)", "O2": "1 Tc at 1.96 Å, 1 Fe at 2.05 Å (Tc–O–Fe 179°) and 4 Ba (1 at 2.83 and 3 at 2.84 Å)"}, "shortest_distances_of_other_pairs_Å": {"Ba–Tc": 3.45, "Ba–Fe": 3.48, "Ba–Ba": 4.0}, "lowest_mixture_of_other_formulas": [{"formula": "Ba2FeTcO6", "space_group": "Fm-3m", "share_of_atoms": 0.667, "formation_energy_eV_per_atom": -2.431, "structure_is_from": "Alexandria"}, {"formula": "BaTcO3", "space_group": "P6_3/mmc", "share_of_atoms": 0.333, "formation_energy_eV_per_atom": -2.505, "structure_is_from": "the Materials Project"}], "energy_above_that_mixture_meV_per_atom": -1}, "notes_on_the_results": {"notes": ["Through its 12 O, Ba1 shares faces with 6 Ba, 2 Fe and 6 Tc, and corners with 12 Ba. Through its 12 O, Ba2 shares faces with 6 Ba, 3 Fe and 5 Tc, and corners with 12 Ba. Through its 6 O, Fe shares faces with 8 Ba, and corners with 6 Tc. Through its 6 O, Tc shares faces with 8 Ba, and corners with 3 Fe and 3 Tc (Tc–O–Tc 180°).", "Occupations of the d shells' natural orbitals, out of 1 for each spin, with U = 2.5 eV on Fe: Fe, majority 1.00 × 3, 0.99 × 2 and minority 0.19 × 2, 0.16 × 3.", "The electrons with a U may settle in several states, and this is the lowest that a search found in this cell.", "Its Fermi level lies about 0.2 eV below a gap of about 1.1 eV, with 2 holes between them for every 30 atoms.", "The crystal comes out as a metal with its U, which suits insulators: a U favours moments, and an order of charges or orbitals that would open a gap can be missed."]}, "run_times": {"relaxation_and_ground_state": ["The learned potential PET-OMat, first guess at the structure, which DFT may not use (15 atoms): 7 s on 4 vCPUs (AMD EPYC).", "r²SCAN+U single point, 10 runs: from 19 s (15 atoms, 144 k-points, light settings) to 46 s (15 atoms, 4×4×4 k-mesh, spin-polarised) on 4 vCPUs (Intel Xeon), summing to 5.2 min.", "r²SCAN+U single point, 15 runs (spin-polarised): from 5 s to 44 s (both of those: 30 atoms, 72 k-points, light settings) on 16 vCPUs, summing to 3.7 min.", "r²SCAN+U search for the lowest filling of the orbitals, 2 runs (spin-polarised, light settings): 29 s (30 atoms, 9 k-points) and 2.0 min (15 atoms, 18 k-points) on 4 vCPUs (Intel Xeon).", "r²SCAN+U relaxation, 4 runs (spin-polarised): from 25 s (15 atoms, 243 k-points, 7 steps) to 47 s (30 atoms, 144 k-points, 5 steps) on 16 vCPUs, summing to 2.1 min.", "r²SCAN+U single point with band energies (30 atoms, 243 k-points, bands at 69 k-points, spin-polarised): 23 s on 16 vCPUs (AMD EPYC).", "Together these used 2.2 vCPU-hours."]}}